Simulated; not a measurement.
{"subject": "cubic BN with Sn on 3.12% of the B sites (2.7×10²¹ cm⁻³)", "series": ["Dopants on 3.12% of the B sites of cubic BN (2.7×10²¹ cm⁻³)", "Sn on B in cubic BN"], "host": {"name": "cubic BN", "space_group": "F-43m", "conventional_vectors_ang": {"a": [3.61, 0.0, 0.0], "b": [0.0, 3.61, 0.0], "c": [0.0, 0.0, 3.61]}, "about": "Its lattice was relaxed beforehand in our DFT code, with r²SCAN.", "conduction_edge_at": "X", "valence_edge_at": "Γ"}, "cell": {"about": "One neutral dopant in a periodic cell with the undoped lattice, so the dopants form an ordered array, all of them substitutional, with no pairs, clusters or compensating defects. It doesn't show whether so much can be dissolved, or how much of it would be active in a real sample. In particular, one neutral dopant can't form a negative DX centre by taking another's electron.", "formula": "B31N32Sn", "nearest_dopants_apart_ang": 7.2, "vectors_ang": [[7.219, 0.0, 0.0], [0.0, 7.219, 0.0], [0.0, 0.0, 7.219]]}, "structure": {"method": "r²SCAN in VASP 6.6.1 (our patched build), on a k-mesh of 4×4×4, shifted off Γ, with our own optimiser. PBEsol first relaxed 6 starts with no symmetry in a cell of 64 atoms: the dopant on its site, with its neighbours moved out or in, with a bond broken in either of two ways, and shaken. r²SCAN then relaxed the lowest few there, each with the symmetry that it nearly had, and the best once more with no symmetry and a bond stretched. A form with less symmetry is taken only if it's lower by about 0.03 eV. In r²SCAN, a dopant whose valence differs from the replaced atom's began with a moment, and unless one is given lost it, or was lower without it. A hybrid's own relaxation, which wasn't run, might trap a carrier that this leaves free.", "site": "B site, beside 4 N", "point_group": "-43m", "keeps_the_site's_symmetry": true, "dopant's_move_ang": 0.0, "bonds_ang": ["N 1.881", "N 1.881", "N 1.881", "N 1.881"], "the_replaced_atom's_bonds_ang": ["N 1.563", "N 1.563", "N 1.563", "N 1.563"], "atoms_near_the_dopant_ang": ["Sn 0.000 0.000 0.000", "N 1.086 -1.086 -1.086", "N 1.086 1.086 1.086", "N -1.086 -1.086 1.086", "N -1.086 1.086 -1.086", "B 0.022 1.866 1.866", "B -0.022 1.866 -1.866", "B -0.022 -1.866 1.866", "B 0.022 -1.866 -1.866", "B 1.866 0.022 1.866", "B 1.866 -0.022 -1.866", "B 1.866 1.866 0.022", "B 1.866 -1.866 -0.022", "B -1.866 -0.022 1.866", "B -1.866 0.022 -1.866", "B -1.866 1.866 -0.022", "B -1.866 -1.866 0.022", "N 0.901 -0.901 2.709", "N 0.901 0.901 -2.709", "N 0.901 2.709 -0.901", "N 0.901 -2.709 0.901", "N 2.709 -0.901 0.901", "N 2.709 0.901 -0.901", "N -2.709 -0.901 -0.901", "N -2.709 0.901 0.901", "N -0.901 -0.901 -2.709", "N -0.901 0.901 2.709", "N -0.901 2.709 0.901", "N -0.901 -2.709 -0.901"]}, "lattice_strain": {"method": "r²SCAN in VASP 6.6.1 (our patched build): the doped cell's stress, less the undoped cell's and corrected for the plane waves' cutoff and the forces left on its atoms, over the host's stiffness. This is the strain that would free the cell, to first order, averaged over the dopant's orientations. It includes the free carriers' own effect. The bands below are at the undoped lattice, and the gap's further change is the undoped host's under this strain, in r²SCAN.", "known_error": "Against measured lattices, for 17 dopants in Si, Ge, diamond, GaAs, GaSb and two oxides, the median error in the strain over the dopants' density was 0.25 Å³, or 9%, with every sign right, which passed our check. In those oxides, Nb's in SrTiO₃ was 1% too large, and Sn's in In₂O₃ 37% too small. It has no layered host.", "mean_linear_strain_percent": 1.485, "linear_strain_over_the_dopants'_density_ang3": 5.59, "gap's_further_change_eV": -0.058}, "bands": {"method": "Each method is a self-consistent run in VASP 6.6.1 (our patched build) on the structure above, with a Gaussian smearing of 0.08 eV and no spin–orbit coupling. Our own script unfolds its orbitals by projecting them on the host's Bloch states. A doped cell's band edge is where most of the weight of the host's edge state has gone, so the dopant's own states may lie in the gap beyond it. Where the dopant splits degenerate states, an edge or valley is the mean of those that fold onto one k-point of the cell. Changes are from the same cell with no dopant, and an edge's own shift is against the mean potential at the cores of the host's atoms beyond the dopant's neighbours. A share on an atom is that of the weight within all the atoms' spheres. Carriers count as free where over half of their orbital (or 35%, if that gives a whole number of them) lies on the host's few states nearest the edge, or nearly all on its nearest dozen, and the edge itself holds some. Two filled orbitals that share one such state evenly count as one. The plane waves reach 430 eV, with the PAW files B_GW, N_GW and Sn_d. The undoped host's Fermi surface for that many carriers comes from fine k-meshes of its primitive cell, in the same method, at 0 K, and gives the rigid bands' values. The unfolded band's shift and slope at 2 pairs of k-points then give the values with the dopant, and those with the same carriers in a uniform background in its place. Those points lie away from the array's Bragg planes, on HSE06's surface for the nearest of 0.5, 1, 2 or 3 carriers in the cell. An ordered array also slows an orbital just by mixing in the host's states that it folds nearby, as a random alloy wouldn't. So the slope is divided by that which the same mixture of up to 14 of the nearest would have in the rigid bands. The Fermi level and the edges keep the array's repulsion between those states, except among nearly level ones, whose mean is taken. The optical mass is ne²/ε₀ωp², with ωp unscreened, so a measured plasma edge lies lower by about √ε∞. It has no enhancement by phonons. None of these functionals has the carriers' dynamical screening, which narrows a real doped crystal's gap, and only the hybrid has part of their exchange.", "known_error": "The masses missed our check against measured plasma energies: for 10 pairs of host and dopant, HSE06's median error was 32%, and the meta-GGAs' 19 to 34%. In HSE06, Mo in In₂O₃ got no mass, and counts as a miss. P in Ge was within 1%, Sn in In₂O₃ about 10% too light, C in GaAs 45% too heavy, and Nb in SrTiO₃ 65% too light. Two labs' masses for Al in ZnO themselves differ by a factor of 1.8. The rise of the absorption edge, or of the Fermi level over the valence edge, missed our check: for 10 donors in oxides and GaN, HSE06's was always above the measured one, by a median of 0.24 eV, or 82%, and the meta-GGAs' by 0.23 to 0.29 eV. It had the right order in 39 of the 41 pairs of one lab's samples that differ by over 0.05 eV. The gap's narrowing by carriers missed our check: for Si in β-Ga₂O₃ and Zn in GaAs, HSE06 gave only about 12% of that inferred from measurements, and the meta-GGAs about 5%. In our tests on F in ZnO and Al in Si, a cutoff of 620 eV with finer grids moved the meta-GGAs' change of gap, Fermi level and mass by at most 1%. For Al in 54 atoms of Si, a finer k-mesh moved HSE06's by 3%, 1% and under 1%. The array's shape matters. For 147 dopants in two shapes of cell, scaled to one concentration, r²SCAN's change of gap differed by a median of 0.012 eV (28% of it), and for one in ten by over 0.04 eV, or more than its own size. Between two shapes of cell, for 120 donors and acceptors in r²SCAN, the dopant's effect on the Fermi level differed by a median of 0.006 eV (2% of its depth), and for one in ten by over 0.04 eV (9%). Its effect on the mass differed by under 4% of the mass for nine in ten.", "HSE06, a screened hybrid": {"k_mesh": "3×3×3, through Γ", "spin": "It was run without spin.", "outcome": "Each dopant gives 1 free electron to the host's conduction band, or 2.7×10²¹ cm⁻³.", "undoped_gap_eV": 5.785, "gap_change_eV": -0.278, "conduction_edge": {"shift_eV": -0.3, "weight_kept_percent": 96, "on_the_dopant_percent": 13.0}, "valence_edge": {"shift_eV": -0.022, "weight_kept_percent": 92, "on_the_dopant_percent": 2.6}, "free_electrons": {"with_the_dopant": {"fermi_level_above_the_conduction_edge_eV": 0.736, "fermi_level_above_the_valence_edge_eV": 6.243, "optical_mass_in_electron_masses": 0.45, "unscreened_plasma_energy_eV": 2.85}, "undoped_in_a_uniform_background": {"gap_change_eV": -0.117, "fermi_level_above_the_conduction_edge_eV": 0.79, "optical_mass_in_electron_masses": 0.419, "unscreened_plasma_energy_eV": 2.96}, "undoped_with_rigid_bands": {"fermi_level_above_the_conduction_edge_eV": 0.762, "optical_mass_in_electron_masses": 0.43, "unscreened_plasma_energy_eV": 2.92, "states_at_the_fermi_level_per_eV_cm3": 5.7e+21}}, "band_at_the_fermi_surface": {"slope_over_the_undoped_band's": 0.96, "at_each_pair_of_k_points": [0.96, 0.96], "with_only_the_seven_nearest_put_down_to_the_array": 0.95, "with_the_array's_own_slowing": 0.94, "weight_kept_percent": 91, "on_the_dopant_percent": 10.0, "mostly_in_its_shell": "d", "on_the_replaced_atom_when_undoped_percent": 1.9}}, "r²SCAN, a meta-GGA": {"k_mesh": "6×6×6, shifted off Γ", "spin": "It was run without spin.", "outcome": "Each dopant gives 1 free electron to the host's conduction band, or 2.7×10²¹ cm⁻³.", "undoped_gap_eV": 4.99, "gap_change_eV": -0.183, "conduction_edge": {"shift_eV": -0.196, "weight_kept_percent": 96, "on_the_dopant_percent": 12.0}, "valence_edge": {"shift_eV": -0.013, "weight_kept_percent": 91, "on_the_dopant_percent": 2.6}, "free_electrons": {"with_the_dopant": {"fermi_level_above_the_conduction_edge_eV": 0.68, "fermi_level_above_the_valence_edge_eV": 5.486, "optical_mass_in_electron_masses": 0.484, "unscreened_plasma_energy_eV": 2.75}, "undoped_in_a_uniform_background": {"gap_change_eV": -0.023, "fermi_level_above_the_conduction_edge_eV": 0.743, "optical_mass_in_electron_masses": 0.441, "unscreened_plasma_energy_eV": 2.88}, "undoped_with_rigid_bands": {"fermi_level_above_the_conduction_edge_eV": 0.741, "optical_mass_in_electron_masses": 0.442, "unscreened_plasma_energy_eV": 2.88, "states_at_the_fermi_level_per_eV_cm3": 5.8e+21}, "rigid_bands'_change_with_spin_orbit_coupling": {"fermi_level's_depth_eV": 0.0, "optical_mass_percent": 0}}, "band_at_the_fermi_surface": {"slope_over_the_undoped_band's": 0.91, "at_each_pair_of_k_points": [0.91, 0.91], "with_only_the_seven_nearest_put_down_to_the_array": 0.91, "with_the_array's_own_slowing": 0.89, "weight_kept_percent": 88, "on_the_dopant_percent": 9.8, "mostly_in_its_shell": "d", "on_the_replaced_atom_when_undoped_percent": 1.9}}, "TASK, a meta-GGA made for band gaps": {"k_mesh": "6×6×6, shifted off Γ", "spin": "It was run without spin.", "outcome": "Each dopant gives 1 free electron to the host's conduction band, or 2.7×10²¹ cm⁻³.", "undoped_gap_eV": 5.444, "gap_change_eV": -0.228, "conduction_edge": {"shift_eV": -0.231, "weight_kept_percent": 96, "on_the_dopant_percent": 13.0}, "valence_edge": {"shift_eV": -0.003, "weight_kept_percent": 92, "on_the_dopant_percent": 2.5}, "free_electrons": {"with_the_dopant": {"fermi_level_above_the_conduction_edge_eV": 0.718, "fermi_level_above_the_valence_edge_eV": 5.934, "optical_mass_in_electron_masses": 0.464, "unscreened_plasma_energy_eV": 2.81}, "undoped_in_a_uniform_background": {"gap_change_eV": -0.06, "fermi_level_above_the_conduction_edge_eV": 0.79, "optical_mass_in_electron_masses": 0.418, "unscreened_plasma_energy_eV": 2.96}, "undoped_with_rigid_bands": {"fermi_level_above_the_conduction_edge_eV": 0.785, "optical_mass_in_electron_masses": 0.42, "unscreened_plasma_energy_eV": 2.95, "states_at_the_fermi_level_per_eV_cm3": 5.5e+21}}, "band_at_the_fermi_surface": {"slope_over_the_undoped_band's": 0.9, "at_each_pair_of_k_points": [0.9, 0.91], "with_only_the_seven_nearest_put_down_to_the_array": 0.9, "with_the_array's_own_slowing": 0.88, "weight_kept_percent": 87, "on_the_dopant_percent": 10.0, "mostly_in_its_shell": "d", "on_the_replaced_atom_when_undoped_percent": 1.9}}, "LAK, a meta-GGA made for gaps and bonding": {"k_mesh": "6×6×6, shifted off Γ", "spin": "It was run without spin.", "outcome": "Each dopant gives 1 free electron to the host's conduction band, or 2.7×10²¹ cm⁻³.", "undoped_gap_eV": 5.528, "gap_change_eV": -0.249, "conduction_edge": {"shift_eV": -0.246, "weight_kept_percent": 96, "on_the_dopant_percent": 13.0}, "valence_edge": {"shift_eV": 0.003, "weight_kept_percent": 91, "on_the_dopant_percent": 2.9}, "free_electrons": {"with_the_dopant": {"fermi_level_above_the_conduction_edge_eV": 0.663, "fermi_level_above_the_valence_edge_eV": 5.942, "optical_mass_in_electron_masses": 0.494, "unscreened_plasma_energy_eV": 2.72}, "undoped_in_a_uniform_background": {"gap_change_eV": -0.047, "fermi_level_above_the_conduction_edge_eV": 0.725, "optical_mass_in_electron_masses": 0.447, "unscreened_plasma_energy_eV": 2.86}, "undoped_with_rigid_bands": {"fermi_level_above_the_conduction_edge_eV": 0.721, "optical_mass_in_electron_masses": 0.449, "unscreened_plasma_energy_eV": 2.86, "states_at_the_fermi_level_per_eV_cm3": 6e+21}}, "band_at_the_fermi_surface": {"slope_over_the_undoped_band's": 0.91, "at_each_pair_of_k_points": [0.91, 0.91], "with_only_the_seven_nearest_put_down_to_the_array": 0.9, "with_the_array's_own_slowing": 0.89, "weight_kept_percent": 87, "on_the_dopant_percent": 10.0, "mostly_in_its_shell": "d", "on_the_replaced_atom_when_undoped_percent": 2.0}}, "agreement": "The methods agree on the number of free carriers. At the undoped lattice the gap narrows in HSE06, r²SCAN, TASK and LAK. Against the rigid bands', the optical mass changes by no more than 8% in HSE06, and rises in r²SCAN, TASK and LAK. That difference may be due to the correction for the array, rather than to the functionals."}, "run_times": ["PBEsol relaxation of a doped cell in VASP, 6 runs (64 atoms): 132 to 214 s each on 8 vCPUs (AMD EPYC, Intel Xeon).", "r²SCAN relaxation of a doped cell in VASP (64 atoms): 205 s on 8 vCPUs (AMD EPYC).", "r²SCAN relaxation of a doped cell in VASP (64 atoms): 847 s on 32 vCPUs (AMD EPYC).", "r²SCAN bands of the doped cell in VASP (64 atoms): 345 s on 8 vCPUs (AMD EPYC).", "r²SCAN stress of the doped cell in VASP (64 atoms): 326 s on 8 vCPUs (AMD EPYC).", "r²SCAN stress of the undoped cell in VASP (64 atoms): 207 s on 16 vCPUs (AMD EPYC).", "r²SCAN bands of the undoped cell in VASP (64 atoms): 329 s on 8 vCPUs (AMD EPYC).", "r²SCAN bands of the undoped cell with carriers in a uniform background in VASP (64 atoms): 298 s on 8 vCPUs (AMD EPYC).", "TASK bands of the doped cell in VASP (64 atoms): 409 s on 8 vCPUs (AMD EPYC).", "TASK bands of the undoped cell in VASP (64 atoms): 276 s on 8 vCPUs (AMD EPYC).", "TASK bands of the undoped cell with carriers in a uniform background in VASP (64 atoms): 356 s on 8 vCPUs (Intel Xeon).", "LAK bands of the doped cell in VASP (64 atoms): 328 s on 8 vCPUs (AMD EPYC).", "LAK bands of the undoped cell in VASP (64 atoms): 394 s on 8 vCPUs (Intel Xeon).", "LAK bands of the undoped cell with carriers in a uniform background in VASP (64 atoms): 494 s on 8 vCPUs (Intel Xeon).", "HSE06 bands of the doped cell in VASP (64 atoms): 1,338 s on 32 vCPUs (Intel Xeon).", "HSE06 bands of the undoped cell in VASP (64 atoms): 1,165 s on 32 vCPUs (AMD EPYC).", "HSE06 bands of the undoped cell with carriers in a uniform background in VASP (64 atoms): 923 s on 32 vCPUs (Intel Xeon)."]}